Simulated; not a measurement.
{"formula": "CsAgTc2O8", "space_group": "C2/m", "property": "relaxed structure and formation energy", "method": {"name": "r²SCAN", "program": "dft", "known_error": "On oxides and halides in our tests, it missed measured formation enthalpies by 0.07 eV per atom and volumes by 1% on average. Its competing phases and elements may have used any of our builds. Put on one zero, their energies agreed within 0.13 meV per atom in nine of ten, but about one magnetic run in fifty ended in another state."}, "notes": ["The hull is built from a list of measured and predicted phases of these elements, in the same method. Most of those were relaxed by a learned potential and then loosely by DFT, which in a few left the potential's cell as it was.", "In our tests the cohesive energies of 22 transition metals missed by 0.4 eV per atom on average, and a compound carries its elements' errors in proportion.", "The density takes Tc's mass number as 98.", "A label such as O1 counts that element's sites, in the structure's order.", "The formation energy is relative to bcc Cs, fcc Ag, hcp Tc and O₂ molecules.", "Our list of phases has no other structure of this formula, so none was compared.", "Technetium has no stable isotope, so this crystal is radioactive.", "r²SCAN puts Cu's and Ag's filled d levels too high, so such a compound's gap is typically 0.8 to 1.5 eV too narrow, and can close."], "caution": "Some of these results are doubtful; see the notes after them.", "structure": {"cell": {"a": 10.344, "b": 5.874, "c": 7.824, "beta": 116.43}, "sites": [["Cs", "2a", 0, 0, 0], ["Ag", "2d", 0, 0.5, 0.5], ["Tc", "4i", 0.2211, 0, 0.6697], ["O", "4i", 0.1578, 0, 0.4272], ["O", "4i", 0.406, 0, 0.7739], ["O", "8j", 0.1583, 0.2392, 0.7367]], "relaxed_in": "r²SCAN", "before_relaxation": {"source": "a calculated one from the Alexandria database", "space_group": "C2/m", "cell": {"a": 11.657, "b": 6.024, "c": 7.769, "beta": 115.57}, "sites": [["Cs", "2a", 0, 0, 0], ["Ag", "2d", 0, 0.5, 0.5], ["Tc", "4i", 0.2024, 0, 0.6674], ["O", "4i", 0.1785, 0, 0.4308], ["O", "4i", 0.3644, 0, 0.8154], ["O", "8j", 0.1303, 0.2354, 0.712]]}}, "values": {"formation_energy_eV_per_atom": -1.521, "energy_above_hull_meV_per_atom": 23, "cohesive_energy_eV_per_atom": 4.75, "band_gap_eV": 2.25, "gap_is_direct": false, "least_direct_gap_eV": 2.28, "density_g_per_cm3": 4.41, "volume_Å3_per_atom": 17.74, "magnetic_order": "none", "dimensions_of_bonding": 3, "is_polar": false, "nearest_neighbours_Å": {"Tc–O": 1.71, "Ag–O": 2.4, "Cs–O": 3.0}, "neighbours": {"Cs": "14 O at 3.00 to 3.55 Å", "Ag": "6 O (4 at 2.40 and 2 at 2.72 Å) [AgO₆ octahedron, uneven bonds, angles 76 to 104°]", "Tc": "4 O (2 at 1.71 and 2 at 1.72 Å) [TcO₄ tetrahedron]", "O1": "1 Tc at 1.71 Å and 1 Cs at 3.00 Å", "O2": "1 Tc at 1.71 Å, 1 Ag at 2.72 Å (Tc–O–Ag 110°) and 2 Cs at 3.34 Å", "O3": "1 Tc at 1.72 Å, 1 Ag at 2.40 Å (Tc–O–Ag 120°) and 2 Cs at 3.45 and 3.55 Å"}, "shortest_distances_of_other_pairs_Å": {"Ag–Tc": 3.59}, "lowest_mixture_of_other_formulas": [{"formula": "AgTcO4", "space_group": "I4_1/a", "share_of_atoms": 0.5, "formation_energy_eV_per_atom": -1.227, "structure_is_from": "the Materials Project"}, {"formula": "CsTcO4", "space_group": "Pnma", "share_of_atoms": 0.5, "formation_energy_eV_per_atom": -1.86, "structure_is_from": "the Materials Project"}], "energy_above_that_mixture_meV_per_atom": 23}, "notes_on_the_results": {"notes": ["DFT reaches this structure both by itself and after a learned potential has taken the relaxation's first steps. No distortion of lower symmetry was looked for, except any that an order of spins or orbitals brings, so the crystal may be unstable against one.", "The crystal's relaxation moved far from the starting structure.", "Through its 6 O, Ag shares corners with 6 Tc. Through its 4 O, Tc shares corners with 3 Ag. That count leaves out Cs.", "No moments survive from a start with parallel spins.", "The band gap is indirect, from the zone-boundary point k = (0.5, 0.5, 0) to the zone-boundary point k = (0.5, 0.5, −0.5). The least direct gap lies at the zone-boundary point k = (0.5, 0.5, −0.5). Here k is in the reciprocal axes of the conventional cell."]}, "run_times": {"relaxation_and_ground_state": ["The learned potential PET-MAD, first guess at the structure, which DFT may not use (12 atoms): 17 s on 4 vCPUs (AMD EPYC).", "r²SCAN single point, 3 runs (12 atoms): from 17 s (48 k-points, spin-polarised) to 21 s (200 k-points) on 4 vCPUs (Intel Xeon), summing to 56 s.", "r²SCAN relaxation, 3 runs (12 atoms): from 11 s (30 k-points, 2 steps) to 43 s (48 k-points, 11 steps) on 4 vCPUs (Intel Xeon), summing to 80 s.", "r²SCAN single point with band energies (12 atoms, 48 k-points, bands at 108 k-points): 7 s on 16 vCPUs (Intel Xeon).", "r²SCAN single point with band energies (12 atoms, 48 k-points, bands at 59 k-points): 14 s on 4 vCPUs (Intel Xeon).", "Together these used 13 vCPU-minutes."]}}